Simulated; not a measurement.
{"formula": "Cs2UO4", "space_group": "I4/mmm", "property": "refractive index and optical absorption", "method": {"name": "r²SCAN by independent particles, moved to HSE06's gap, without excitons, local fields, phonons or spin–orbit coupling", "program": "dft", "known_error": "In our tests on 54 crystals with direct gaps over 1.2 eV, it missed the refractive index measured below the gap by 3% on average, while Abbe numbers were about a quarter too high, and absorption near the edge was often only half the measured."}, "notes": ["The onsets share the error of HSE06's gap. In our three tests on gaps that end in an empty f level, HSE06 without spin–orbit coupling lay 0 to 1.1 eV above the measured optical gap.", "Coordinates of k are in the reciprocal axes of the conventional cell.", "The remaining notes are on the crystal's structure and ground state.", "Where empty 5f levels set the gap, that in r²SCAN can be far narrower than a hybrid functional's, and we haven't tested it against measurement.", "With spin–orbit coupling a gap in r²SCAN is usually too narrow, so it needn't be nearer the real one than the gap without."], "caution": "Some of these results are doubtful; see the notes after them.", "structure": {"cell": {"a": 4.404, "c": 14.974}, "sites": [["Cs", "4e", 0, 0, 0.3445], ["U", "2a", 0, 0, 0], ["O", "4c", 0, 0.5, 0], ["O", "4e", 0, 0, 0.1284]], "relaxed_in": "r²SCAN", "starting_structure": "a calculated one from the Materials Project"}, "values": {"refractive_index_at_long_wavelengths": 1.89, "electronic_permittivity": 3.58, "refractive_index_at_589_nm": 1.94, "refractive_index_at_589_nm_by_polarisation": {"across c": 1.93, "along c": 1.94}, "birefringence_at_long_wavelengths": 0.021, "birefringence_at_589_nm": 0.005, "abbe_number": 28, "onset_of_direct_absorption_at_1_per_μm_eV": 4.56, "onset_above_band_gap_eV": 0.9, "onset_of_direct_absorption_at_10_per_μm_eV": 4.6, "direct_absorption_at_589_nm_per_μm": 0, "efficiency_of_an_ideal_solar_cell_0.5_μm_thick_by_direct_absorption_percent": 0.0}, "ground_state": {"method": "r²SCAN", "program": "dft", "energy_above_hull_meV_per_atom": 0, "magnetic_order": "none"}, "notes_on_the_results": {"notes": ["Every transition is moved up by 1.73 eV, which makes the least direct gap 3.81 eV, as in HSE06. The band gap in HSE06 is 3.67 eV, and without phonons nothing is absorbed between the two.", "The transition across r²SCAN's least direct gap, at the zone-boundary point k = (0, 0, 1), is forbidden or nearly so: its Kane energy 2|p|²/m is under 0.01 eV. No transition at that point up to 3.0 eV higher has a mean Kane energy of 1 eV.", "Direct absorption that is under 1 per μm, but can still matter in a thick piece, begins at the least direct gap of 3.81 eV.", "Some polarisation reaches 1 per μm at 4.56 eV, and at 4.80 eV all of them do, a spread of 0.24 eV. By axis, it is first reached at 4.56 eV across c and 4.80 eV along c.", "Up to 11 eV, the mean ε₂, smoothed, has 6 peaks, of which the lowest in energy and the most prominent are 3.4 at 4.8 eV, 3.3 at 7.1 eV, 2.9 at 8.2 eV and 3.9 at 10.1 eV.", "With an empty 5f shell, the real absorption can begin far under HSE06's gap. UO₃'s begins about 1 eV under it (Wei et al., Chem. Sci. 16, 6744, 2025), and uranyl salts absorb from 2.5 eV (Skrodzki et al., Sci. Rep. 8, 11629, 2018), though our HSE06 gives UO₂F₂ a gap of 5.0 eV. If p, d or f levels of uranium form a band edge, spin–orbit coupling mixes them, which can brighten a weak or forbidden transition, though not one that parity forbids, and can shrink the spread between polarisations. r²SCAN misplaces the f levels of uranium, so the transitions from or to them are unreliable.", "Spin–orbit coupling, which is left out, narrows the least direct gap by 0.36 eV, and may move the onsets by as much. A solar cell's efficiency could be far from this one."]}, "run_times": {"this_property": ["HSE06 single point with band energies (7 atoms, 75 k-points, bands at 5 k-points): 47 s on 16 vCPUs (AMD EPYC).", "r²SCAN single point with independent-particle optics, 2 runs (7 atoms, 147 k-points): 9 s (1 k-point for the optics, 24 empty bands) and 83 s (41 empty bands) on 4 vCPUs (AMD EPYC).", "Together these used 19 vCPU-minutes."]}}